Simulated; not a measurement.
{"formula": "Hf5TaFe6", "space_group": "Cmmm", "property": "plasma frequency and Fermi velocity", "method": {"name": "r²SCAN", "program": "The DFT code and BoltzTraP2 26.3.1", "known_error": "In our tests on 28 metals, its plasma frequencies missed the measured ones by 13% in the median and were mostly too high, most of all in the magnets Fe and FeSn, at 1.7 and 2.6 times the measured."}, "notes": ["BoltzTraP2 interpolated the bands from 1296 irreducible k-points. The sums over the Fermi surface are at 300 K, without spin–orbit coupling. The plasma frequency is Drude's, unscreened. All electrons are taken to have one mean free path λ, which isn't calculated. Correlations that make electrons heavier are left out.", "These are the figures of the magnetic order that is given, and can change much with that order.", "The remaining notes are on the crystal's structure and ground state.", "r²SCAN puts the magnetic metals Cr, Fe and Co too low in energy beside many of their compounds, so one that has been made can seem unstable, most of all where that element is among its competing phases.", "r²SCAN can give a metal moments that are too large, or that the real one lacks, and can choose the wrong order."], "values": {"plasma_frequency_eV": 3.82, "rms_fermi_velocity_1e5_m_per_s": 4.98, "resistivity_times_mean_free_path_1e-16_ohm_m2": 17.3, "lowest_plasma_frequency_eV": 3.1, "highest_plasma_frequency_eV": 4.19, "resistivity_times_mean_free_path_along_best_axis_1e-16_ohm_m2": 14.3, "resistivity_times_mean_free_path_along_worst_axis_1e-16_ohm_m2": 27.6}, "structure": {"cell": {"a": 4.439, "b": 13.315, "c": 6.185}, "sites": [["Hf", "2a", 0, 0, 0], ["Hf", "4i", 0, 0.3331, 0], ["Hf", "4j", 0, 0.3338, 0.5], ["Ta", "2d", 0, 0, 0.5], ["Fe", "4l", 0, 0.5, 0.2575], ["Fe", "8n", 0, 0.1631, 0.2537]], "relaxed_in": "r²SCAN", "starting_structure": "a calculated one from the Alexandria database"}, "ground_state": {"method": "r²SCAN", "program": "dft", "energy_above_hull_meV_per_atom": 73, "magnetic_order": "antiferromagnetic"}, "notes_on_the_results": {"notes": ["The plasma frequency is 4.19 eV along a, 4.09 along b and 3.10 along c, with a root mean square of 3.82. On their own k-mesh, these sums have 0.34 states per eV and atom at the Fermi level.", "The resistivity times λ is 14.3 × 10⁻¹⁶ Ω m² along a, 14.9 along b and 27.6 along c, with a harmonic mean of 17.3."]}, "run_times": {"this_property": ["r²SCAN single point with band energies, 9 runs (12 atoms, 480 k-points, spin-polarised): from 70 s (bands at 83 k-points) to 2.5 min (bands at 432 k-points) on 16 vCPUs, summing to 18 min.", "BoltzTraP2, band interpolation and Boltzmann transport, 4 runs (12 atoms): from 4 s (12 bands, 83 irreducible k-points) to 12 s (14 bands, 1,296 irreducible k-points) on 4 vCPUs, summing to 26 s.", "Together these used 4.7 vCPU-hours."]}}